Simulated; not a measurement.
{"formula": "La4Mg3Co", "space_group": "P4/mmm", "property": "orbital make-up of the electronic states", "method": {"name": "r²SCAN, with Löwdin's projections of the states", "program": "our DFT code", "known_error": "In our tests on 61 crystals, our DFT code and VASP agreed within 0.05 eV on a centre and 1 point on a share nine times in ten, but another choice of orbitals often changes a share by 10 to 60% of itself, and typically moves a centre by 0.1 eV, or by 0.3 for an early metal's d and 0.7 for a metal's p."}, "notes": ["Our DFT code projects the states on free atoms' orbitals, made orthogonal by Löwdin's method, and our own script averages over energy, so counts and shares are approximate.", "A shell's centre is the mean energy of the middle 80% of its filled states, over all its element's atoms, and its marks are the means around their 10% and 90% points. Its count includes its share of the bonds, so a formally empty shell has one too.", "Energies are from the Fermi level, and states are counted down to −12 eV, or −17 for La 5d. A shell may have gaps between its marks, so its centre is a mean and needn't be a level. Weight in a distant band can pull a mark far out, and the centre too.", "Densities of states are of both spins, and are converged to about 5%, except beside narrow peaks and in dips. Those at the Fermi level are averaged over about 0.1 eV, so beside a steep edge they take in its tail.", "The rest of the states lies in shells that aren't named, such as most elements' outer s, or in no orbital, as between the atoms. Most metals' empty p shells aren't projected on, so their neighbours' counts and shares take in part of that weight.", "The d shell of La is wide enough to take in part of the neighbours' states, so its weight in the filled states and at the Fermi level can be too high.", "The f shell of La is empty in the free atom, so its count is mixed in from other states, and its weight in the filled states and at the Fermi level depends much on the projection.", "The remaining notes are on the crystal's structure and ground state.", "r²SCAN puts the magnetic metals Cr, Fe and Co too low in energy beside many of their compounds, so one that has been made can seem unstable, most of all where that element is among its competing phases.", "r²SCAN can give a metal moments that are too large, or that the real one lacks, and can choose the wrong order."], "caution": "The crystal's structure or ground state is in some doubt; see the notes after the results.", "values": {"filled_shells": {"La 5d": {"electrons_per_atom": 2.7, "centre_eV": -1.29, "lower_mark_eV": -2.9, "upper_mark_eV": -0.2}, "La 4f": {"electrons_per_atom": 0.1, "centre_eV": -0.83, "lower_mark_eV": -2.3, "upper_mark_eV": -0.1}, "Co 3d": {"electrons_per_atom": 7.7, "centre_eV": -1.96, "lower_mark_eV": -3.1, "upper_mark_eV": -1.0}}, "states_at_the_fermi_level_per_eV_per_atom": 0.76, "mean_states_per_eV_per_atom_in_ranges_from_the_fermi_level": {"−1.5 to 0 eV": 1.06, "−0.3 to 0 eV": 0.9, "0 to 0.3 eV": 0.85, "0 to 1.5 eV": 1.05}, "shares_at_the_fermi_level_percent": {"La 5d": 70, "La 4f": 6, "Co 3d": 4, "the rest": 20}, "states_at_the_fermi_level_per_eV_per_atom_of_its_element": {"La 5d": 1.06, "La 4f": 0.092, "Co 3d": 0.24}}, "structure": {"cell": {"a": 3.754, "c": 16.697}, "sites": [["La", "2g", 0, 0, 0.1314], ["La", "2g", 0, 0, 0.4001], ["Mg", "1c", 0.5, 0.5, 0], ["Mg", "2h", 0.5, 0.5, 0.2621], ["Co", "1d", 0.5, 0.5, 0.5]], "relaxed_in": "r²SCAN", "starting_structure": "a guess, made by putting other elements into a known structure and scaling its cell"}, "ground_state": {"method": "r²SCAN", "program": "our DFT code", "energy_above_hull_meV_per_atom": 41, "magnetic_order": "ferromagnetic", "kind_of_order_is_decided_in_this_method": false}, "notes_on_the_results": {"notes": ["Within 1.5 eV of the Fermi level the density of states, per eV and atom and averaged over about 0.1 eV, is highest (1.77) at the upper end of that range. Within 1.5 eV of the Fermi level it is lowest (0.66) at +0.70 eV.", "The remaining notes are on the crystal's structure and ground state.", "The magnetic order is undecided, since the lowest states are too close to rank with confidence."]}, "run_times": {"this_property": ["Our DFT code, r²SCAN single point with density of states (8 atoms, 300 k-points, 1,296-point k-mesh for the density of states, spin-polarised): 31 s on 16 vCPUs (AMD EPYC)."]}}